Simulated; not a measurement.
{"formula": "Cu2HgSiTe2S2", "space_group": "C2", "property": "large polarons", "method": {"name": "r²SCAN, by Fröhlich's model and Feynman's solution of it, from the band masses, the Born charges and the vibrations at Γ", "program": "dft", "known_error": "In our tests on six simple semiconductors and halides, the electrons' coupling lay within 20% of the value that follows from measurements in five (listed by Devreese, arXiv:cond-mat/0004497) and was half of it in CuCl (whose measured phonon we took from memory), and holes, edges of d or f bands and compounds of Pb, Bi or Po weren't tested."}, "notes": ["Spin–orbit coupling is left out. Where an edge is made of the levels of Hg or Te, other than s levels, it can change that carrier's mass severalfold, and the other values change with the mass.", "Masses are in electron masses, at the polar phonons' energy from each band edge, and α is the Fröhlich coupling. The model leaves out short-range forces, which can trap a carrier whatever its α.", "The remaining notes are on the crystal's structure and ground state.", "r²SCAN puts Cu's and Ag's filled d levels too high, so such a compound's gap is typically 0.6 to 1.1 eV too narrow, and can close."], "caution": "Some of these results are doubtful; see the notes after them.", "values": {"electron_frohlich_coupling": null, "electron_polaron_binding_meV": null, "electron_polaron_mass_m_e": null, "hole_frohlich_coupling": null, "hole_polaron_binding_meV": null, "hole_polaron_mass_m_e": null, "mean_longitudinal_polar_phonon_meV": null}, "structure": {"cell": {"a": 12.314, "b": 5.816, "c": 5.8, "beta": 116.01}, "sites": [["Cu", "4c", 0.2499, 0, 0.3033], ["Hg", "2a", 0, 0.5007, 0], ["Si", "2b", 0, 0.0482, 0.5], ["Te", "4c", 0.1412, 0.7927, 0.861], ["S", "4c", 0.1261, 0.2376, 0.4032]], "relaxed_in": "r²SCAN", "starting_structure": "a calculated one from the Open Quantum Materials Database"}, "ground_state": {"method": "r²SCAN", "program": "dft", "energy_above_hull_meV_per_atom": 76, "magnetic_order": "none"}, "notes_on_the_results": {"notes": ["A polar vibration is so soft that the coupling depends on small errors in the forces. The lowest polar one lies at 37 cm⁻¹, and its kinetic energy is 58% Hg, 22% Te and 17% Cu. Adding (2.5 meV)² to the square of each vibration's energy changes the coupling by more than our limit of 8%.", "ε∞ is 10.91 and ε₀ is 15.4, and 1/ε∞ − 1/ε₀, as a mean over directions, is 0.0266. The longitudinal polar modes that screen most lie between 5 and 53 meV. One mean stands for them only roughly. Of all this, only ε∞ counts as a value.", "Electrons, at Γ: the conductivity mass is 0.11, and α uses ⟨√m⟩² = 0.11. Summed over the polar modes, α is 0.26, and with a mean phonon of 18 meV the length √(ħ/2mω) is 44.1 Å. The polaron is bound by 4.8 meV, and its mass is 0.11. None of these numbers for the electrons counts as a value, since they rest on that soft vibration.", "Holes, at Γ: the conductivity mass is 0.22, and α uses ⟨√m⟩² = 0.33. Summed over the polar modes, α is 0.46, and with a mean phonon of 18 meV the length √(ħ/2mω) is 25.2 Å. The polaron is bound by 8.5 meV, and its mass is 0.25. With the band's anisotropy, the coupling is taken to add to the polaron's mass as α = 0.73 would in a round band. By direction and band, the masses run from about 0.078 to 1.5 or more, so one mass stands for them only roughly. None of these numbers for the holes counts as a value, since they rest on that soft vibration.", "With so narrow a calculated gap, ε∞ and a light band's mass can be far off, and the polarons' values with them."]}, "run_times": {"this_property": ["r²SCAN DFPT Γ-point phonons, permittivity and Born charges with their ground state (8 atoms, 216 k-points, further k-points of its own for the field's response): 2.5 min on 16 vCPUs (AMD EPYC).", "r²SCAN single point with band energies, 2 runs (8 atoms, 135 k-points): 11 s (bands at 7 k-points) and 32 s (bands at 105 k-points) on 4 vCPUs (AMD EPYC).", "Together these used 43 vCPU-minutes."]}}